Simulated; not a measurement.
{"formula": "ScTiNiCu", "space_group": "F-43m", "property": "orbital make-up of the electronic states", "method": {"name": "r²SCAN, with Löwdin's projections of the states", "program": "our DFT code", "known_error": "In our tests on 61 crystals, our DFT code and VASP agreed within 0.05 eV on a centre and 1 point on a share nine times in ten, but another choice of orbitals often changes a share by 10 to 60% of itself, and typically moves a centre by 0.1 eV, or by 0.3 for an early metal's d and 0.7 for a metal's p."}, "notes": ["Our DFT code projects the states on free atoms' orbitals, made orthogonal by Löwdin's method, and our own script averages over energy, so counts and shares are approximate.", "A shell's centre is the mean energy of the middle 80% of its filled states, over all its element's atoms, and its marks are the means around their 10% and 90% points. Its count includes its share of the bonds, so a formally empty shell has one too.", "Energies are from the Fermi level, and states are counted down to −12 eV, or −17 for Sc 3d and Ti 3d. A shell may have gaps between its marks, so its centre is a mean and needn't be a level. Weight in a distant band can pull a mark far out, and the centre too.", "Densities of states are of both spins, and are converged to about 5%, except beside narrow peaks and in dips. Those at the Fermi level are averaged over about 0.1 eV, so beside a steep edge they take in its tail.", "The rest of the states lies in shells that aren't named, such as most elements' outer s, or in no orbital, as between the atoms. Most metals' empty p shells aren't projected on, so their neighbours' counts and shares take in part of that weight.", "The d shell of Sc is wide enough to take in part of the neighbours' states, so its weight in the filled states and at the Fermi level can be too high."], "values": {"filled_shells": {"Sc 3d": {"electrons_per_atom": 2.0, "centre_eV": -2.36, "lower_mark_eV": -4.3, "upper_mark_eV": -0.4}, "Ti 3d": {"electrons_per_atom": 2.9, "centre_eV": -1.88, "lower_mark_eV": -4.1, "upper_mark_eV": -0.2}, "Ni 3d": {"electrons_per_atom": 8.8, "centre_eV": -2.28, "lower_mark_eV": -3.1, "upper_mark_eV": -1.4}, "Cu 3d": {"electrons_per_atom": 9.7, "centre_eV": -3.64, "lower_mark_eV": -4.1, "upper_mark_eV": -2.6}}, "states_at_the_fermi_level_per_eV_per_atom": 0.91, "mean_states_per_eV_per_atom_in_ranges_from_the_fermi_level": {"−1.5 to 0 eV": 0.66, "−0.3 to 0 eV": 0.81, "0 to 0.3 eV": 1.14, "0 to 1.5 eV": 1.24}, "shares_at_the_fermi_level_percent": {"Ti 3d": 48, "Sc 3d": 17, "Ni 3d": 14, "Cu 3d": 4, "the rest": 17}, "states_at_the_fermi_level_per_eV_per_atom_of_its_element": {"Sc 3d": 0.61, "Ti 3d": 1.76, "Ni 3d": 0.49, "Cu 3d": 0.14}}, "structure": {"cell": {"a": 6.213}, "sites": [["Sc", "4a", 0, 0, 0], ["Ti", "4b", 0.5, 0.5, 0.5], ["Ni", "4c", 0.25, 0.25, 0.25], ["Cu", "4d", 0.75, 0.75, 0.75]], "relaxed_in": "r²SCAN", "starting_structure": "a calculated one from the Open Quantum Materials Database"}, "ground_state": {"method": "r²SCAN", "program": "our DFT code", "energy_above_hull_meV_per_atom": 104, "magnetic_order": "none"}, "notes_on_the_results": {"notes": ["Within 1.5 eV of the Fermi level the density of states, per eV and atom and averaged over about 0.1 eV, is highest (1.90) at +0.50 eV. It stays above half of that from +0.08 to +0.68 eV. Within 1.5 eV of the Fermi level it is lowest (0.36) at −1.45 eV."]}, "run_times": {"this_property": ["Our DFT code, r²SCAN single point with density of states (4 atoms, 10×10×10 k-mesh, 18×18×18 k-mesh for the density of states): 18 s on 4 vCPUs (AMD EPYC)."]}}